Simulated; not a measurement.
{"formula": "Mg3HgTe4", "space_group": "P-43m", "property": "point defect", "of": {"defect": "interstitial H"}, "method": {"name": "HSE06 supercell at one k-point, with the atoms held where r²SCAN+rVV10 left them after a search in PBEsol, and corrected for its size", "program": "VASP 6.6.1, with our DFT code for the band gap and the permittivities, and pydefect 0.10.1 for the correction", "known_error": "Hydrogen's levels were 0.09 eV from measured ones on average in eight semiconductors."}, "notes": ["Charges from +1 to −1 were calculated, in a supercell of 48 atoms whose images lie 11.2 Å apart. There, at one mean-value k-point, away from Γ, VASP relaxed ten defect structures with PBEsol, and then, with r²SCAN+rVV10, the best at each charge that the defect held. A relaxation stops, often at its first step in the second functional, once it is predicted to gain under 4 meV more in the first or 8 meV in the second, and that gain is counted. One that runs out of steps may have up to 50 meV left. The size correction (after Kumagai and Oba) uses a static permittivity of 10.0.", "Only its likeliest places were calculated, so a lower one may have been missed. Only the nearest neighbours are listed, so longer bonds may be left out.", "The remaining notes are on the crystal's structure and ground state.", "The gap in r²SCAN+rVV10 is typically 20 to 30% too narrow, by our tests.", "With spin–orbit coupling a gap in r²SCAN+rVV10 is usually too narrow, so it needn't be nearer the real one than the gap without."], "values": {"host_band_gap_eV": 1.99, "stable_charges": [1, -1], "transition_levels": [{"charges": "+1/-1", "above_valence_band_eV": 1.44, "below_conduction_band_eV": 0.55}]}, "structure": {"cell": {"a": 6.459}, "sites": [["Mg", "3c", 0, 0.5, 0.5], ["Hg", "1a", 0, 0, 0], ["Te", "4e", 0.2538, 0.2538, 0.2538]], "relaxed_in": "r²SCAN+rVV10", "starting_structure": "a calculated one, made by putting other elements into a structure from the Materials Project or the Crystallography Open Database and relaxing it with the learned potential PET-OMat"}, "ground_state": {"method": "r²SCAN+rVV10", "program": "our DFT code", "energy_above_hull_meV_per_atom": 10, "magnetic_order": "none"}, "notes_on_the_results": {"notes": ["VASP then ran HSE06 on four of the defect's structures and on the perfect cell, with the atoms held. Those are the states that were stable in r²SCAN or might become so, and the hybrid hasn't tested any other charge. The valence-band top is the perfect cell's highest level, moved by r²SCAN's step from its k-point to the true top, and the gap of 2.0 eV is HSE06's by our DFT code. These values leave out spin–orbit coupling, which narrows the ground state's gap by 0.24 eV.", "As the Fermi level rises through the gap, the defect's charge goes from +1 to −1. (+1/−1) lies 1.44 eV above the valence-band top and 0.55 eV below the conduction-band bottom. It takes more than one electron at once (negative U), and there the charge 0 lies 0.52 eV higher by a hydrogen-like estimate.", "Counting from the valence-band top, the study from r²SCAN+rVV10's energies, in the same gap, has (+1/−1) at 1.32 eV.", "At a charge of +1, it has 1 Te at 1.70 Å, and one Hg atom has moved 0.8 Å away from it. At a charge of −1, it has 3 Mg at 2.03 Å."]}, "run_times": {"this_property": ["Our DFT code, r²SCAN single point, 2 runs (8 atoms): 6 s (128 k-points) and 9 s (32 k-points) on 4 vCPUs (AMD EPYC).", "Our DFT code, r²SCAN single point with band energies, 3 runs (8 atoms): from 5 s (32 k-points, bands at 4 k-points) to 6 s (5×5×5 k-mesh, bands at 4 k-points) on 4 vCPUs, summing to 17 s.", "Our DFT code, HSE06 single point (8 atoms, 32 k-points): 12 s on 16 vCPUs (AMD EPYC).", "Our DFT code, r²SCAN DFPT Γ-point phonons, permittivity and Born charges with their ground state (8 atoms, 54 k-points, further k-points of its own for the field's response): 3.1 min on 4 vCPUs (Intel Xeon Platinum 8488C).", "pydefect, finite-size charge corrections, 16 runs: 2 to 5 s each on 4 vCPUs (AMD EPYC), summing to 41 s.", "Its runs, timed or not, include those on the perfect crystal, and the semilocal search for the defect's structures."]}}